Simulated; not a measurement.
{"material": "amorphous SiO₂/largely crystalline HfO₂ with an oxide layer of 75% Tb and 25% Y", "family": "dipole layers between amorphous silica and largely crystalline hafnia", "design": {"dopant": "Tb", "codopant": "Y", "share": 25}, "added_cations_1e14_per_cm2": {"Tb": 5.44, "Y": 1.81}, "method": "Learned potentials made this structure. NEP89 quenched the two films, and PET-MAD relaxed them, and then, with every mass set to 25 u, melted the middle of the stack at 5000 K, held it at 3200 K for 4.5 ps, cooled it to 1400 K in 9 ps and then to 100 K, and relaxed it. r²SCAN in our DFT code at 500 eV (PAW, Γ point, dipole correction) then relaxed it for up to 12 steps, towards 0.12 eV/Å. Atoms tagged 0 stayed where the potentials put them, and those tagged 2 moved as one body. The undoped stacks' and crystalline oxides' values were calculated beforehand in our DFT code, with the same PAW files. A threshold shift is the vacuum step of a blank, which is the same stack with a layer of HfO₂, less this stack's. The learned potential is poor for open 4f shells, so it melted Y in place of Tb, and only the DFT relaxation tells the two apart. There Tb is trivalent, with its 4f electrons held in the core, so their levels are left out of the gap.", "check_against_measurements": "This method missed its check: for six elements, differences between mean shifts were 0.32 V off, where 0.25 was allowed and predicting no change gives 0.44. That supports a large change's direction, and not its size. The other quantities are unchecked. No measured shift was compared for Tb. Measured with Y alone, in other stacks: −0.14 V for 0.1 nm of its oxide, and −0.22 V for 0.7 nm (Zheng et al., IEEE Transactions on Electron Devices, 2022).", "limits": "There is no silicon channel, gate metal or fixed charge, and the layer was put at the interface by hand. The potentials have no explicit long-range electrostatics. PET-MAD's energies favour large dipoles more than r²SCAN's do, so it probably exaggerates differences between layers. The slab's free faces can set its gap. The melt's height is fixed by an assumed volume for each oxide, which the added thickness mostly repeats.", "note": "This is one small glass. Its step scatters from glass to glass by 0.6 to 1.2 V, depending on the layer, so only the mean of many is a prediction. A state's shares are as our DFT code divides it among the atoms, and another division would give other shares.", "caution": "Some of these results are doubtful; see the notes after them.", "zero_of_the_shifts": "The blank only adds HfO₂ to HfO₂, which should shift nothing, yet its vacuum step lies 0.26 ± 0.05 V from that of the stack with no layer, for an unknown cause. So the zero of these shifts is unsure by about that much, and those from the blank were mostly more negative than the measured ones.", "threshold_shift_of_all_cells_V": {"mean": -0.45, "standard_error": 0.07, "cells": 126, "mean_from_the_stack_with_no_layer": -0.193}, "r2SCAN": {"vacuum_step_hafnia_less_silica_eV": -0.483, "slab_gap_eV": 4.357, "highest_filled_state_shares": {"O": 0.95, "Si": 0.0, "Hf": 0.04, "Tb": 0.0, "Y": 0.0}, "lowest_empty_state_shares": {"O": 0.68, "Si": 0.13, "Hf": 0.09, "Tb": 0.06, "Y": 0.03}, "threshold_shift_V": -0.662, "largest_force_left_eV_per_angstrom": 0.169, "dopants": {"Tb": {"effective_coordination_number": 5.14, "oxygen_bond_angstrom": 2.263, "share_of_its_oxygens_on_Si": 0.26, "share_of_its_oxygens_on_Hf": 0.74}, "Y": {"effective_coordination_number": 5.02, "oxygen_bond_angstrom": 2.24, "share_of_its_oxygens_on_Si": 0.45, "share_of_its_oxygens_on_Hf": 0.45}}, "Si_O_Si_bridges": 44, "oxygens_on_one_Si": 8, "O_O_bonds": 0}, "structure_from_the_learned_potentials": {"cell_angstrom": [10.5, 10.5, 29.0], "elements": "O O O O O O O O O Si O O Si Si O Si Si Si O O O O O O O Si O O O O O Si O O O O O O O O O O Si Si Si O Si O O O Si O O O Si Si O O Si Si Si O Si O Si Si O O Si O Si Si O Hf O O Hf Hf Hf O O Hf Hf O O O O Hf O O O O Hf Hf Hf Hf Hf O O O O Hf Hf O O O Hf O Hf O O O Hf Hf O O Hf O O Hf O Hf O O O Hf Hf O O O O O O Hf O O O O O O O O O O Tb Tb O O O Tb O Tb O O O O Tb Y O O Y Tb O O", "tags": "01101110110101000101001000100111001000011100110111111101000100000100111121112212122111121122111111222112222212221121222222121221111122122212111111111111111111111111", "positions_angstrom": [[2.528, 2.356, 7.746], [3.793, 6.743, 14.246], [9.286, 0.106, 10.566], [9.384, 2.866, 5.473], [2.821, 3.03, 11.958], [0.789, 1.59, 12.571], [9.575, 0.34, 14.005], [5.701, 1.542, 8.131], [5.052, 2.297, 10.848], [2.418, 8.61, 9.481], [9.777, 0.232, 5.743], [0.925, 6.158, 11.185], [1.121, 2.605, 8.52], [9.834, 1.727, 13.242], [4.651, 5.591, 5.203], [5.046, 5.304, 8.358], [5.757, 1.38, 6.518], [10.006, 9.46, 9.684], [10.267, 6.33, 7.559], [8.726, 2.09, 12.121], [6.161, 8.542, 7.861], [0.676, 4.146, 8.363], [2.834, 8.243, 11.09], [8.3, 8.687, 6.191], [2.06, 7.514, 8.344], [2.782, 2.344, 6.127], [8.928, 2.989, 17.707], [6.246, 7.569, 5.418], [6.214, 5.723, 7.326], [9.662, 8.006, 10.298], [1.147, 9.603, 9.638], [9.905, 6.478, 10.867], [2.756, 3.814, 5.439], [6.211, 10.37, 6.044], [7.447, 2.03, 9.88], [10.495, 1.789, 7.678], [9.468, 9.701, 8.197], [2.093, 6.323, 6.034], [4.251, 1.66, 5.905], [3.872, 9.156, 8.988], [1.26, 2.095, 10.035], [5.989, 8.599, 10.482], [6.706, 8.83, 6.364], [8.045, 3.649, 6.06], [3.165, 9.506, 12.132], [3.589, 4.728, 16.027], [3.29, 5.213, 6.022], [7.137, 8.323, 12.853], [2.835, 0.414, 11.437], [4.79, 6.653, 9.248], [4.488, 3.132, 12.191], [5.665, 4.035, 9.128], [6.921, 0.195, 11.74], [8.931, 6.338, 12.199], [1.117, 7.121, 7.073], [8.078, 1.094, 11.031], [1.428, 1.684, 5.478], [7.371, 4.934, 5.231], [9.78, 4.975, 8.325], [1.934, 1.785, 11.467], [6.162, 5.963, 5.72], [6.855, 2.518, 6.083], [9.676, 9.382, 6.627], [8.59, 4.231, 7.5], [10.389, 1.69, 6.047], [5.221, 8.23, 9.112], [3.717, 4.89, 7.552], [0.492, 8.458, 6.381], [6.23, 9.265, 11.92], [9.269, 5.416, 9.789], [5.919, 2.47, 9.48], [8.181, 7.221, 13.391], [3.492, 9.128, 23.797], [10.456, 4.398, 18.258], [5.215, 2.654, 17.802], [6.987, 5.52, 20.195], [1.744, 2.727, 23.366], [1.744, 7.976, 23.364], [7.02, 4.032, 17.923], [6.995, 6.687, 23.733], [3.525, 2.654, 19.843], [3.493, 5.312, 22.266], [5.244, 7.975, 23.365], [1.738, 0.53, 18.145], [5.51, 5.504, 17.938], [6.798, 7.937, 19.245], [6.698, 3.82, 15.974], [10.497, 0.062, 22.266], [1.46, 8.614, 18.965], [10.356, 2.96, 19.882], [10.491, 3.878, 23.79], [5.242, 9.442, 21.977], [1.661, 1.861, 19.665], [5.289, 1.501, 19.615], [5.336, 6.661, 19.631], [10.446, 9.791, 18.348], [2.074, 5.968, 15.806], [7.012, 0.386, 20.211], [10.494, 6.688, 23.733], [3.495, 1.438, 23.739], [1.744, 4.192, 21.975], [3.917, 8.699, 15.066], [3.294, 9.75, 18.314], [8.746, 9.446, 21.973], [1.746, 1.465, 21.785], [8.747, 6.717, 21.779], [8.744, 2.725, 23.359], [10.494, 9.13, 23.79], [8.667, 1.71, 19.686], [6.991, 3.876, 23.786], [5.24, 1.463, 21.779], [6.995, 1.436, 23.73], [8.542, 6.807, 19.584], [1.974, 6.849, 19.632], [5.244, 6.714, 21.781], [10.401, 10.184, 16.4], [5.242, 2.726, 23.36], [8.743, 4.195, 21.971], [8.749, 1.466, 21.777], [10.493, 5.311, 22.264], [1.746, 6.714, 21.781], [6.994, 0.06, 22.264], [1.58, 3.208, 18.085], [3.494, 3.879, 23.792], [5.513, 8.01, 16.073], [6.993, 5.312, 22.264], [3.494, 0.061, 22.27], [0.036, 5.845, 19.914], [2.22, 8.048, 15.988], [1.9, 5.82, 17.962], [3.541, 5.535, 20.124], [3.46, 0.148, 20.112], [1.746, 9.44, 21.973], [8.745, 7.978, 23.361], [9.708, 2.875, 14.384], [3.493, 6.687, 23.736], [10.494, 1.437, 23.736], [5.241, 4.193, 21.97], [3.82, 7.892, 19.046], [6.994, 9.128, 23.79], [5.204, 10.452, 18.264], [2.374, 9.241, 13.498], [8.648, 0.405, 18.135], [10.446, 0.361, 20.115], [5.291, 1.818, 15.665], [6.953, 9.41, 17.548], [6.979, 2.834, 19.594], [7.505, 6.071, 14.302], [4.742, 9.389, 12.678], [0.43, 9.206, 14.642], [9.191, 8.245, 18.363], [5.546, 5.767, 15.425], [4.932, 2.432, 13.571], [1.265, 5.622, 13.989], [4.598, 4.74, 12.165], [3.834, 10.442, 16.014], [9.678, 5.055, 14.453], [8.955, 1.371, 16.078], [9.437, 7.737, 14.269], [0.181, 5.113, 16.302], [2.755, 5.898, 12.392], [3.561, 4.146, 18.221], [6.994, 0.548, 15.926], [8.544, 5.464, 18.121]]}, "structure_after_r2SCAN": {"cell_angstrom": [10.5, 10.5, 29.0], "elements": "O O O O O O O O O Si O O Si Si O Si Si Si O O O O O O O Si O O O O O Si O O O O O O O O O O Si Si Si O Si O O O Si O O O Si Si O O Si Si Si O Si O Si Si O O Si O Si Si O Hf O O Hf Hf Hf O O Hf Hf O O O O Hf O O O O Hf Hf Hf Hf Hf O O O O Hf Hf O O O Hf O Hf O O O Hf Hf O O Hf O O Hf O Hf O O O Hf Hf O O O O O O Hf O O O O O O O O O O Tb Tb O O O Tb O Tb O O O O Tb Y O O Y Tb O O", "tags": "01101110110101000101001000100111001000011100110111111101000100000100111121112212122111121122111111222112222212221121222222121221111122122212111111111111111111111111", "positions_angstrom": [[2.528, 2.356, 7.746], [3.479, 6.566, 13.954], [9.324, 0.11, 10.549], [9.384, 2.866, 5.473], [2.89, 3.063, 11.83], [0.851, 1.654, 12.582], [9.53, 0.178, 13.749], [5.701, 1.542, 8.131], [5.148, 2.278, 10.9], [2.427, 8.65, 9.435], [9.777, 0.232, 5.743], [0.948, 6.127, 11.081], [1.121, 2.605, 8.52], [9.844, 1.624, 13.162], [4.651, 5.591, 5.203], [5.046, 5.304, 8.358], [5.757, 1.38, 6.518], [10.044, 9.474, 9.666], [10.267, 6.33, 7.559], [8.782, 2.118, 12.029], [6.161, 8.542, 7.861], [0.676, 4.146, 8.363], [2.831, 8.307, 11.008], [8.3, 8.687, 6.191], [2.06, 7.514, 8.344], [2.782, 2.344, 6.127], [8.755, 2.826, 17.546], [6.246, 7.569, 5.418], [6.214, 5.723, 7.326], [9.731, 8.018, 10.278], [1.169, 9.667, 9.554], [9.924, 6.478, 10.82], [2.756, 3.814, 5.439], [6.211, 10.37, 6.044], [7.482, 2.022, 9.823], [10.495, 1.789, 7.678], [9.468, 9.701, 8.197], [2.093, 6.323, 6.034], [4.251, 1.66, 5.905], [3.876, 9.17, 8.897], [1.239, 2.116, 10.035], [5.985, 8.626, 10.442], [6.706, 8.83, 6.364], [8.045, 3.649, 6.06], [3.163, 9.518, 12.08], [3.349, 4.526, 15.797], [3.29, 5.213, 6.022], [7.141, 8.3, 12.769], [2.868, 0.447, 11.383], [4.79, 6.649, 9.249], [4.531, 2.899, 12.321], [5.627, 4.026, 9.148], [6.945, 0.193, 11.698], [8.945, 6.333, 12.12], [1.117, 7.121, 7.073], [8.103, 1.089, 10.989], [1.428, 1.684, 5.478], [7.371, 4.934, 5.231], [9.78, 4.975, 8.325], [1.954, 1.789, 11.44], [6.162, 5.963, 5.72], [6.855, 2.518, 6.083], [9.676, 9.382, 6.627], [8.59, 4.231, 7.5], [10.389, 1.69, 6.047], [5.205, 8.236, 9.097], [3.717, 4.89, 7.552], [0.492, 8.458, 6.381], [6.224, 9.273, 11.89], [9.246, 5.417, 9.768], [5.941, 2.46, 9.488], [8.109, 7.135, 13.305], [3.324, 9.013, 23.608], [10.265, 4.237, 18.119], [5.049, 2.525, 17.622], [6.817, 5.381, 20.022], [1.575, 2.613, 23.178], [1.575, 7.862, 23.175], [6.834, 3.886, 17.695], [6.826, 6.572, 23.544], [3.35, 2.533, 19.655], [3.324, 5.198, 22.077], [5.075, 7.861, 23.176], [1.576, 0.396, 17.983], [5.334, 5.32, 17.786], [6.625, 7.779, 19.136], [6.571, 3.607, 15.746], [10.328, -0.052, 22.077], [1.31, 8.468, 18.744], [10.181, 2.845, 19.732], [10.322, 3.763, 23.601], [5.073, 9.328, 21.788], [1.496, 1.734, 19.485], [5.116, 1.381, 19.443], [5.161, 6.494, 19.443], [10.299, 9.666, 18.18], [1.801, 5.717, 15.634], [6.85, 0.236, 19.993], [10.326, 6.574, 23.544], [3.326, 1.323, 23.55], [1.575, 4.077, 21.786], [3.722, 8.388, 14.922], [3.138, 9.604, 18.13], [8.577, 9.332, 21.784], [1.577, 1.35, 21.596], [8.578, 6.603, 21.59], [8.575, 2.611, 23.171], [10.326, 9.015, 23.602], [8.494, 1.603, 19.506], [6.822, 3.762, 23.597], [5.071, 1.349, 21.59], [6.826, 1.322, 23.541], [8.367, 6.649, 19.423], [1.804, 6.708, 19.435], [5.075, 6.6, 21.592], [10.231, 10.052, 16.23], [5.073, 2.612, 23.171], [8.574, 4.08, 21.783], [8.58, 1.352, 21.588], [10.324, 5.197, 22.076], [1.577, 6.599, 21.592], [6.825, -0.055, 22.075], [1.386, 3.056, 17.9], [3.325, 3.764, 23.603], [5.327, 7.641, 15.733], [6.824, 5.197, 22.076], [3.325, -0.054, 22.081], [-0.132, 5.716, 19.74], [1.948, 7.76, 15.743], [1.703, 5.662, 17.777], [3.359, 5.408, 19.933], [3.338, 0.024, 19.931], [1.578, 9.326, 21.784], [8.576, 7.864, 23.172], [9.641, 2.668, 14.376], [3.324, 6.572, 23.548], [10.325, 1.322, 23.547], [5.072, 4.078, 21.781], [3.665, 7.733, 18.805], [6.825, 9.013, 23.601], [5.054, 10.395, 18.032], [2.326, 9.281, 13.413], [8.508, 0.282, 17.964], [10.279, 0.235, 19.933], [5.05, 1.385, 15.692], [6.878, 9.277, 17.535], [6.805, 2.707, 19.398], [7.342, 5.923, 14.032], [4.732, 9.356, 12.618], [0.336, 9.038, 14.512], [9.009, 8.14, 18.251], [5.314, 5.394, 14.916], [4.672, 1.91, 13.56], [1.026, 5.225, 13.808], [4.761, 4.453, 12.693], [3.554, 10.045, 16.038], [9.397, 4.828, 14.34], [8.762, 1.195, 15.909], [9.302, 7.554, 14.304], [-0.058, 4.946, 16.16], [2.586, 5.429, 12.342], [3.39, 4.02, 18.024], [6.847, 0.266, 15.765], [8.364, 5.315, 17.955]]}, "notes_on_the_results": {"known_limit": "Where our DFT code holds a lanthanide's 4f shell in the core, it uses pslibrary's PAW files with an added f projector. That projector was set by agreement with VASP, so a repeat in VASP isn't wholly independent. "}, "run_times": ["melt and quench of 2 cells with the learned potential PET-MAD, 64 runs (164 atoms): 2,499 to 4,549 s each on 4 vCPUs (AMD EPYC, Intel Xeon).", "r²SCAN relaxation in our DFT code, 127 runs (164 atoms): 147 to 1,082 s each on 16 vCPUs (AMD EPYC, Intel Xeon).", "HSE06 single point in our DFT code, 4 runs (164 atoms): 562 to 1,181 s each on 16 vCPUs (AMD EPYC, Intel Xeon)."]}